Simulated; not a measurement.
{"formula": "FrTiCl3", "space_group": "C2/m", "property": "effective masses", "method": {"name": "r²SCAN+U+rVV10 without spin–orbit coupling or phonons, as the bare bands' conductivity masses, averaged over each edge's carriers at 300 K", "program": "The DFT code and BoltzTraP2 26.3.1"}, "notes": ["A carrier's mass is the harmonic mean over directions.", "The distance to the next band is the least at one k-point, among the states within 0.1 eV of the edge.", "The moments are held in their order, which a real crystal may have lost at 300 K. Another order, even of nearly the same energy, can halve or double a heavy mass.", "Values are capped at 50 mₑ. A heavier mass is only rough, and the interpolation's noise can make it far too light.", "These masses can depend strongly on the U, and with the same U two codes differed by a quarter in one of our tests. Real carriers in such a crystal may hop as small polarons, which are left out.", "The remaining notes are on the crystal's structure and ground state.", "The crystal's structure is within 0.1 Å of space group P6_3/mmc.", "Nearly all the compounds of Fr from which the hull is built are copies of like elements' compounds, so a missing competing phase is likelier than usual.", "In our tests on five chlorides and bromides, the gap in r²SCAN with a U was up to 1.5 eV too narrow.", "r²SCAN+U+rVV10 can choose the wrong magnetic order, or give one to a crystal that really has none.", "With a U, an order of the d orbitals can distort a crystal far more than it really does."], "caution": "Some of these results are doubtful; see the notes after them.", "values": {"electron_mass_mₑ": 15, "electron_masses_by_direction_mₑ": {"along b": 7.7, "along c": 16, "along a": "over 50"}, "electron_density_of_states_mass_mₑ": 13, "effective_density_of_conduction_states_at_300_K_per_cm3": 1.2e+21, "distance_to_the_next_conduction_band_of_its_spin_eV": 0.03, "hole_mass_mₑ": 41, "hole_masses_by_direction_mₑ": {"along b": 14, "along a": "over 50", "along c": "over 50"}, "hole_density_of_states_mass_mₑ": 20, "effective_density_of_valence_states_at_300_K_per_cm3": 2.3e+21, "distance_to_the_next_valence_band_of_its_spin_eV": 0.0}, "structure": {"cell": {"a": 12.695, "b": 7.288, "c": 6.235, "beta": 90.19}, "sites": [["Fr", "4i", 0.3331, 0, 0.2484], ["Ti", "2a", 0, 0, 0], ["Ti", "2c", 0, 0, 0.5], ["Cl", "4i", 0.1597, 0, 0.7511], ["Cl", "8j", 0.0793, 0.2405, 0.2541]], "relaxed_in": "r²SCAN+U+rVV10 (U = 1.4 eV on Ti)", "starting_structure": "a guess, made by putting other elements into another crystal's structure, with its cell estimated from like compounds, by learned potentials and a fit to DFT's volumes"}, "ground_state": {"method": "r²SCAN+U+rVV10", "program": "dft", "energy_above_hull_meV_per_atom": 0, "magnetic_order": "antiferromagnetic", "kind_of_order_is_decided_in_this_method": false}, "notes_on_the_results": {"notes": ["Electrons: 7.69 mₑ along b, 15.5 along c and 330 along a, with a harmonic mean of 15.2. Their density-of-states mass, with all bands and valleys, is 13.1 mₑ. At the edge's own wavevector, the next band of its spin lies 0.20 eV higher. Among the states within 0.1 eV of the edge, that vertical distance falls to about 0.03 eV.", "Holes: 13.8 mₑ along b, 1000 along a and 1700 along c, with a harmonic mean of 40.6. Their density-of-states mass, with all bands and valleys, is 20.4 mₑ. At the edge's own wavevector, the next band of its spin lies 0.03 eV lower. Among the states within 0.1 eV of the edge, that vertical distance falls to zero.", "The magnetic cell is twice as large as the crystal's primitive cell. That folds the bands, so the next band can be the same one, brought from another wavevector.", "A check of the slopes at some points suggests that the interpolation makes the holes about 9% too heavy.", "The remaining notes are on the crystal's structure and ground state.", "The crystal's relaxation began in space group P6_3/mmc with 10 atoms in the primitive cell, and didn't keep that symmetry.", "The magnetic order is undecided, since the lowest states are too close to rank with confidence.", "The gap depends on the order: in r²SCAN+U+rVV10 and on the same k-points, another state, with a net moment of 2.0 μB per formula unit, has a gap that is 0.08 eV narrower."], "on_the_method": {"known_error": "We have no test on magnets or on bands as narrow as its electrons' and holes', whose masses depend strongly on the functional and the U, and whose real carriers often hop as small polarons."}}, "run_times": {"this_property": ["r²SCAN+U+rVV10 single point with band energies, 6 runs (20 atoms, 72 k-points, spin-polarised): from 58 s (bands at 1 k-point) to 5.5 min (bands at 255 k-points) on 16 vCPUs (Intel Xeon), summing to 23 min.", "BoltzTraP2, band interpolation and Boltzmann transport (20 atoms, 14 bands, 487 irreducible k-points): 7 s on 4 vCPUs (AMD EPYC).", "Together these used 6.1 vCPU-hours."]}}